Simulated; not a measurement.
{"formula": "V6ReOs", "space_group": "P4/mmm", "property": "electric field gradients and quadrupole couplings", "method": {"name": "r²SCAN", "program": "dft", "known_error": "These runs use's own PAW data, which differ from the ground state's."}, "notes": ["The gradients are for atoms at rest. Vzz is the tensor's principal value of largest size. A coupling is the size of eQVzz/h, for the isotope's tabulated quadrupole moment Q (Stone, IAEA, INDC(NDS)-0833, 2021). A site's number counts its element's sites in the structure's order.", "Spin–orbit coupling is left out, which can move the gradients at and beside Re and Os. In our tests it moved some heavy elements' by next to nothing, and Bi's in Bi₂Se₃ by over half.", "We haven't compared a gradient at Os with measurement, so the known error doesn't cover it."], "caution": "Some of these results are doubtful; see the notes after them.", "structure": {"cell": {"a": 4.225, "c": 5.981}, "sites": [["V", "1a", 0, 0, 0], ["V", "1d", 0.5, 0.5, 0.5], ["V", "4i", 0, 0.5, 0.2496], ["Re", "1b", 0, 0, 0.5], ["Os", "1c", 0.5, 0.5, 0]], "relaxed_in": "r²SCAN", "starting_structure": "a calculated one from the Open Quantum Materials Database"}, "values": {"sites": {"V1": {"Vzz_1e21_V_per_m2": -1.17, "asymmetry": 0.0, "isotope": "51V", "quadrupole_coupling_size_MHz": 1.47, "highest_NQR_line_MHz": 0.315}, "V2": {"Vzz_1e21_V_per_m2": 1.21, "asymmetry": 0.0, "isotope": "51V", "quadrupole_coupling_size_MHz": 1.52, "highest_NQR_line_MHz": 0.325}, "V3": {"Vzz_1e21_V_per_m2": -0.1, "asymmetry": 0.96, "isotope": "51V", "quadrupole_coupling_size_MHz": 0.123, "highest_NQR_line_MHz": 0.024}, "Re": {"Vzz_1e21_V_per_m2": null}, "Os": {"Vzz_1e21_V_per_m2": 0.4, "asymmetry": 0.0, "Vzz_axis": "along c", "isotope": "189Os", "quadrupole_coupling_size_MHz": 8.24, "highest_NQR_line_MHz": 4.12}}}, "ground_state": {"method": "r²SCAN", "program": "dft", "energy_above_hull_meV_per_atom": 5, "magnetic_order": "none"}, "notes_on_the_results": {"notes": ["In 10²¹ V/m², Vzz comes out as +0.1 (asymmetry 0.00) at Re. That isn't given as a value, since it changes much with the k-points.", "By Löwdin's projections in the DFT code, Os's d orbitals hold 6.98 electrons, and dxy + dx²−y² − (dxz + dyz)/2 − dz² is 0.00, with z along the axis of Vzz. These counts move charge from anions to cations, so they compare only between sites with like neighbours, and to about 0.03 electron. A positive imbalance makes Vzz more positive, but uneven p orbitals, which aren't counted, often outweigh it.", "At V1, V2 and V3, a coarser mesh of k-points may change the gradient by up to a quarter, or by 0.04 × 10²¹ V/m² where it is small.", "Where the asymmetry is near 1, Vzz's sign and axis say little."]}, "run_times": {"this_property": ["r²SCAN single point with electric field gradients (8 atoms, 3,600 k-points): 44 s on 4 vCPUs (Intel Xeon).", "r²SCAN single point with electric field gradients on a coarser k-mesh as a check (8 atoms, 1,694 k-points): 42 s on 4 vCPUs (Intel Xeon).", "r²SCAN single point (8 atoms, 810 k-points): 22 s on 4 vCPUs (Intel Xeon).", "Together these used 7.2 vCPU-minutes."]}}